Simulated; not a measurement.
{"material": "amorphous Si₄₆Al₃₅Ca₁₉ oxynitride with 32% N", "family": "silicate glasses and oxynitrides", "design": {"base": "Si", "second": "Al", "second_percent": 35, "third": "Ca", "third_percent": 19, "fourth": null, "fourth_percent": 0, "nitrogen": 32}, "nominal_atomic_percent": {"Al": 14.53, "Ca": 7.89, "N": 18.72, "O": 39.78, "Si": 19.09}, "method": "One cell of this glass, which learned potentials quenched from the melt and DFT then relaxed. One cell's values scatter about the glass's. Springs kept the hot anions from pairing. So fast a quench leaves more disorder than a real glass has, and the composition may really crystallise or unmix. VASP then calculated the cells in r²SCAN+rVV10 at one k-point, without spin. A cell counts as relaxed if no force is over 0.15 eV/Å. A learned potential proposes how the ions follow a strain or a field, and directions in which it slides are pinned. That can leave one cell's modulus a fifth too high. The moduli are Voigt's averages, an upper bound. Neighbours are counted within 1.32 times the cation's usual distance to its three nearest anions, and their means are over the cations. The mean bond length averages each kind of bond's median. The formation energy is from the elements' crystals and molecules, whose runs had their own cutoff and k-meshes, with no correction. The electrons' responses are plain r²SCAN's. The spectrum is of independent electrons on a finer mesh, with the empty bands raised by HSE06's shift. Tauc's line is fitted where α is 30,000 to 200,000 per cm, and no gap is given where it ends well below the cells' lowest transitions. The index is at 633 nm, from ε∞ in a finite field, with that spectrum's dispersion.", "check_against_measurements": {"summary": "Against measurements on dense films and bulk glasses of oxides and oxynitrides, this method's mean error, and its root-mean-square error in a change, were: density 1% low and 5% (45 cases); Young's modulus 18% low and 21% (29 cases); index 1% high and 3% (34 cases); dielectric constant κ 3% low and 37% (76 cases); Tauc gap 13% low and 23% (31 cases, and 1 with no value). Over amorphous materials of all sorts, they were 1% high and 2% for 50 bond lengths, and 1% high and 13% for 53 coordination numbers. No formation energy or thermal conductivity was compared.", "properties": {"density": {"bar": "met", "least_change_taken_as_resolved": "12%"}, "Young's modulus": {"bar": "missed, with an error in a change of 21% (23% among films), against a bar of 11% and 64% for predicting no change", "least_change_taken_as_resolved": "26%"}, "refractive index": {"bar": "missed, with an error in a change of 4.1% among films, against a bar of 3.5% and 19% for predicting no change", "least_change_taken_as_resolved": "7%"}, "dielectric constant κ": {"bar": "missed, with an error in a change of 37% (45% among films), against a bar of 15% and 90% for predicting no change", "least_change_taken_as_resolved": "45%"}, "Tauc gap": {"bar": "missed, with an error in a change of 23%, against a bar of 9% and 39% for predicting no change", "least_change_taken_as_resolved": "26%"}, "mean bond length": {"bar": "missed, with an error in a change of 2.7% among films, against a bar of 2% and 22% for predicting no change", "least_change_taken_as_resolved": "4%"}, "mean coordination number": {"bar": "missed, with an error in a change of 13% (15% among films), against a bar of 10% and 69% for predicting no change", "least_change_taken_as_resolved": "17%"}}}, "atoms_in_the_cell": {"Al": 14, "Ca": 8, "N": 18, "O": 40, "Si": 19}, "density_g_per_cm3": 2.879, "youngs_modulus_gpa": 119.334, "mean_coordination": 4.634, "mean_bond_length_angstrom": 1.946, "formation_energy_ev_per_atom": -2.52, "static_dielectric_constant": 7.871, "refractive_index": 1.746, "tauc_gap_ev": 5.318, "bulk_modulus_gpa": 90.997, "shear_modulus_gpa": 46.563, "electronic_dielectric_constant": 2.986, "hse06_gap_between_levels_at_gamma_ev": 4.532, "failures": [], "structure_from_the_learned_potential": {"cubic_cell_side_angstrom": 10.714, "positions_angstrom": {"Al": [[9.527, 0.898, 5.351], [1.332, 2.694, 1.105], [2.516, 4.354, 3.653], [5.075, 0.263, 2.82], [2.541, 8.027, 5.912], [7.941, 2.736, 4.031], [10.624, 3.651, 8.838], [2.184, 8.662, 3.359], [6.987, 4.347, 0.495], [3.101, 7.847, 8.626], [0.194, 0.645, 3.184], [9.192, 6.731, 1.328], [7.899, 10.123, 9.726], [10.553, 4.702, 3.284]], "Ca": [[0.586, 5.838, 6.644], [5.807, 8.635, 4.936], [4.799, 1.056, 10.409], [0.884, 9.447, 10.625], [1.33, 2.792, 5.96], [9.811, 8.18, 4.112], [7.237, 5.497, 3.287], [5.697, 1.147, 6.612]], "N": [[5.154, 4.664, 7.395], [0.068, 1.235, 1.331], [8.051, 2.47, 0.365], [6.858, 7.079, 7.029], [5.722, 1.708, 1.871], [2.934, 6.598, 6.979], [5.51, 8.103, 0.753], [7.595, 3.557, 8.203], [7.33, 10.45, 0.726], [7.784, 5.035, 5.948], [2.621, 8.103, 1.649], [9.599, 1.942, 9.18], [4.587, 0.58, 4.528], [3.662, 1.177, 8.247], [8.147, 2.138, 5.76], [1.849, 10.478, 3.396], [6.33, 5.54, 9.894], [1.274, 0.472, 8.711]], "O": [[3.338, 9.148, 10.0], [5.916, 3.02, 9.831], [3.823, 6.287, 0.043], [7.117, 0.806, 8.881], [10.189, 7.391, 0.049], [8.972, 4.036, 3.534], [9.688, 7.239, 6.302], [1.569, 3.145, 8.344], [4.108, 10.366, 1.439], [1.469, 7.555, 9.228], [9.692, 10.354, 4.094], [1.45, 5.776, 0.514], [7.724, 7.361, 4.577], [2.264, 0.476, 6.01], [5.092, 5.998, 5.319], [10.179, 6.361, 2.734], [8.176, 1.444, 2.873], [9.996, 0.296, 6.913], [3.036, 5.765, 2.728], [5.727, 9.531, 7.037], [3.496, 8.925, 4.699], [0.052, 1.852, 4.486], [0.056, 3.451, 0.011], [5.774, 4.401, 1.748], [2.592, 2.181, 10.647], [0.016, 5.413, 8.948], [8.244, 5.323, 1.139], [1.294, 7.834, 4.691], [9.641, 10.061, 9.428], [7.221, 8.676, 9.152], [3.172, 4.18, 5.472], [0.943, 4.756, 4.664], [3.703, 3.166, 3.01], [6.186, 9.555, 2.929], [2.717, 9.142, 7.372], [8.092, 8.019, 1.826], [6.281, 3.38, 3.975], [4.933, 7.553, 8.811], [10.053, 3.765, 7.057], [1.196, 3.742, 2.47]], "Si": [[2.554, 0.053, 7.581], [10.276, 0.494, 8.454], [5.326, 6.803, 10.328], [6.217, 8.328, 7.977], [3.866, 5.33, 6.34], [2.733, 6.403, 1.307], [3.037, 0.003, 4.593], [9.792, 2.132, 0.266], [6.84, 8.989, 1.534], [8.449, 3.565, 6.673], [6.087, 4.289, 8.777], [6.237, 5.594, 6.445], [7.757, 2.247, 9.299], [0.581, 6.462, 10.025], [5.27, 3.161, 2.698], [3.906, 8.903, 0.8], [2.315, 1.889, 9.064], [8.22, 6.768, 6.015], [7.337, 1.278, 1.522]]}}, "structure_relaxed_by_dft": {"cubic_cell_side_angstrom": 10.7, "positions_angstrom": {"Al": [[9.522, 0.886, 5.333], [1.349, 2.69, 1.103], [2.507, 4.355, 3.65], [5.062, 0.266, 2.824], [2.535, 8.021, 5.911], [7.924, 2.735, 4.028], [10.62, 3.653, 8.826], [2.183, 8.644, 3.358], [6.957, 4.335, 0.491], [3.093, 7.845, 8.613], [0.209, 0.639, 3.168], [9.168, 6.709, 1.316], [7.895, 10.098, 9.722], [10.537, 4.69, 3.272]], "Ca": [[0.58, 5.83, 6.628], [5.792, 8.591, 4.933], [4.807, 1.044, 10.387], [0.899, 9.454, 10.609], [1.318, 2.791, 5.942], [9.807, 8.158, 4.116], [7.255, 5.503, 3.277], [5.709, 1.135, 6.586]], "N": [[5.143, 4.645, 7.378], [0.091, 1.221, 1.317], [8.054, 2.444, 0.37], [6.846, 7.056, 7.029], [5.716, 1.71, 1.867], [2.929, 6.596, 6.983], [5.487, 8.096, 0.752], [7.576, 3.54, 8.185], [7.327, 10.421, 0.739], [7.779, 5.025, 5.937], [2.598, 8.102, 1.637], [9.594, 1.944, 9.157], [4.577, 0.6, 4.527], [3.673, 1.184, 8.229], [8.143, 2.126, 5.75], [1.855, 10.461, 3.39], [6.313, 5.536, 9.879], [1.281, 0.489, 8.696]], "O": [[3.333, 9.157, 9.977], [5.924, 3.025, 9.848], [3.803, 6.282, 0.041], [7.112, 0.795, 8.875], [10.159, 7.402, 0.052], [8.96, 4.028, 3.532], [9.678, 7.237, 6.313], [1.579, 3.16, 8.323], [4.11, 10.362, 1.435], [1.465, 7.561, 9.223], [9.688, 10.328, 4.076], [1.429, 5.773, 0.509], [7.721, 7.358, 4.584], [2.255, 0.482, 6.001], [5.075, 6.003, 5.307], [10.151, 6.349, 2.728], [8.157, 1.436, 2.883], [9.977, 0.274, 6.895], [3.023, 5.774, 2.736], [5.727, 9.515, 7.023], [3.49, 8.918, 4.699], [0.059, 1.845, 4.473], [0.072, 3.441, 0.004], [5.764, 4.41, 1.761], [2.617, 2.2, 10.631], [10.696, 5.416, 8.934], [8.248, 5.282, 1.115], [1.296, 7.81, 4.687], [9.638, 10.053, 9.419], [7.207, 8.656, 9.15], [3.16, 4.176, 5.464], [0.931, 4.752, 4.659], [3.688, 3.163, 3.006], [6.162, 9.533, 2.938], [2.717, 9.134, 7.362], [8.044, 7.965, 1.832], [6.268, 3.379, 3.981], [4.918, 7.542, 8.792], [10.037, 3.757, 7.049], [1.192, 3.745, 2.461]], "Si": [[2.561, 0.062, 7.567], [10.27, 0.497, 8.434], [5.31, 6.793, 10.313], [6.208, 8.305, 7.969], [3.852, 5.327, 6.337], [2.712, 6.401, 1.305], [3.034, 0.004, 4.59], [9.794, 2.118, 0.261], [6.814, 8.967, 1.542], [8.435, 3.552, 6.659], [6.078, 4.284, 8.766], [6.226, 5.575, 6.427], [7.749, 2.242, 9.292], [0.564, 6.471, 10.007], [5.259, 3.158, 2.699], [3.89, 8.901, 0.797], [2.333, 1.906, 9.044], [8.211, 6.757, 6.026], [7.33, 1.266, 1.527]]}}, "run_times": ["melt and quench on the learned potential PET-MAD-S 1.6 (with VASP's single points, to correct its pressure), 6 runs (97 to 101 atoms): 5,399 to 7,620 s each on 4 vCPUs (AMD EPYC, Intel Xeon).", "r²SCAN+rVV10 relaxation in VASP, 6 runs (97 to 101 atoms): 286 to 587 s each on 16 vCPUs (AMD EPYC, Intel Xeon).", "r²SCAN response to a field in VASP, 4 runs (99 to 101 atoms): 839 to 1,953 s each on 16 vCPUs (AMD EPYC, Intel Xeon).", "r²SCAN+rVV10 force constants in VASP, 4 runs (99 to 101 atoms): 468 to 1,291 s each on 16 vCPUs (AMD EPYC, Intel Xeon).", "r²SCAN+rVV10 elastic constants in VASP, 6 runs (97 to 101 atoms): 562 to 1,413 s each on 16 vCPUs (AMD EPYC, Intel Xeon).", "HSE06 levels in VASP, 4 runs (99 to 101 atoms): 160 to 707 s each on 16 vCPUs (AMD EPYC).", "r²SCAN optical spectrum in VASP, 4 runs (99 to 101 atoms): 376 to 1,486 s each on 16 vCPUs (AMD EPYC, Intel Xeon)."]}